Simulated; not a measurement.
{"series": "Al adatoms on Ir(111), under strain", "what_changes": "the biaxial strain", "about": "These values are gathered from the members' own records, and the series may have further members that aren't given here. A pair of members is compared in the methods that have both. The methods disagree on it if two put it in opposite orders, each by more than any stated margin, and it's otherwise too close to tell if one is within that margin. Signs are counted likewise. A percentage is null where the mean size is within the margin. Agreement between methods doesn't show that they're right.", "quantities": [{"quantity": "barrier for hopping, in the easiest direction, in eV", "methods_and_checks": [{"for": ["3% of biaxial compression", "1.5% of biaxial compression", "1.5% of biaxial tension", "3% of biaxial tension"], "about": "Plane-wave PAW in the DFT code. Sites and paths were searched on a learned potential that was corrected to each member's first method, and were converged in every semilocal one, while any hybrid's values are single points. A barrier for hopping is the highest saddle on the lowest route that was found from the adatom's lowest site to a copy of it, less that site's energy. On flat faces, mostly of metals, r²SCAN+rVV10's barriers have a median error of 26% against 87 measurements, which misses our mark of 20%. No strained, capped, alloyed or partly covered metal was among them."}, {"for": ["no strain"], "about": "Plane-wave PAW in the DFT code. Sites and paths were searched on a learned potential that was corrected to each member's first method, and were converged in every semilocal one, while any hybrid's values are single points. A barrier for hopping is the highest saddle on the lowest route that was found from the adatom's lowest site to a copy of it, less that site's energy. On flat faces, mostly of metals, r²SCAN+rVV10's barriers have a median error of 26% against 87 measurements, which misses our mark of 20%."}], "members": [{"member": "3% of biaxial compression", "r²SCAN+rVV10": 0.185, "PBEsol": 0.17, "RPBE": 0.153}, {"member": "1.5% of biaxial compression", "r²SCAN+rVV10": 0.218, "PBEsol": 0.206, "RPBE": 0.186}, {"member": "no strain", "r²SCAN+rVV10": 0.267, "PBEsol": 0.247, "RPBE": 0.226}, {"member": "1.5% of biaxial tension", "note": "Its own record lists a doubt.", "r²SCAN+rVV10": 0.313, "PBEsol": 0.288, "RPBE": 0.269}, {"member": "3% of biaxial tension", "note": "Its own record lists a doubt.", "r²SCAN+rVV10": 0.363, "PBEsol": 0.334, "RPBE": 0.321}], "agreement": {"margin": 0.02, "all methods": {"on_each_member's_sign": {"agree": 5, "disagree": 0}, "on_each_pair's_order": {"agree": 10, "disagree": 0}}, "PBEsol against r²SCAN+rVV10": {"on_each_member's_sign": {"agree": 5, "disagree": 0}, "on_each_pair's_order": {"agree": 10, "disagree": 0}, "mean_difference": -0.0202, "mean_absolute_difference_as_percent_of_the_mean_size": 7.5, "mean_absolute_difference_in_changes_between_members_as_percent_of_their_mean_size": 9.8}, "RPBE against r²SCAN+rVV10": {"on_each_member's_sign": {"agree": 5, "disagree": 0}, "on_each_pair's_order": {"agree": 10, "disagree": 0}, "mean_difference": -0.0382, "mean_absolute_difference_as_percent_of_the_mean_size": 14.2, "mean_absolute_difference_in_changes_between_members_as_percent_of_their_mean_size": 7.5}}}, {"quantity": "adsorption energy, in eV", "methods_and_checks": ["Plane-wave PAW in the DFT code. Sites and paths were searched on a learned potential that was corrected to each member's first method, and were converged in every semilocal one, while any hybrid's values are single points. An adsorption energy is from the clean slab and the free atom, and is negative where the atom binds. Against 26 measured adsorption energies of metal atoms, nearly all on metals, r²SCAN+rVV10's median error is 26% (0.53 eV; always guessing the measured median gives 15%), and it binds too strongly in 21. That misses our mark of 10%."], "members": [{"member": "3% of biaxial compression", "r²SCAN+rVV10": -4.468, "PBEsol": -4.404, "RPBE": -3.697}, {"member": "1.5% of biaxial compression", "r²SCAN+rVV10": -4.625, "PBEsol": -4.566, "RPBE": -3.821}, {"member": "no strain", "r²SCAN+rVV10": -4.766, "PBEsol": -4.709, "RPBE": -3.942}, {"member": "1.5% of biaxial tension", "note": "Its own record lists a doubt.", "r²SCAN+rVV10": -4.925, "PBEsol": -4.861, "RPBE": -4.09}, {"member": "3% of biaxial tension", "note": "Its own record lists a doubt.", "r²SCAN+rVV10": -5.126, "PBEsol": -5.041, "RPBE": -4.278}], "agreement": {"margin": 0.02, "all methods": {"on_each_member's_sign": {"agree": 5, "disagree": 0}, "on_each_pair's_order": {"agree": 10, "disagree": 0}}, "PBEsol against r²SCAN+rVV10": {"on_each_member's_sign": {"agree": 5, "disagree": 0}, "on_each_pair's_order": {"agree": 10, "disagree": 0}, "mean_difference": 0.0658, "mean_absolute_difference_as_percent_of_the_mean_size": 1.4, "mean_absolute_difference_in_changes_between_members_as_percent_of_their_mean_size": 3.8}, "RPBE against r²SCAN+rVV10": {"on_each_member's_sign": {"agree": 5, "disagree": 0}, "on_each_pair's_order": {"agree": 10, "disagree": 0}, "mean_difference": 0.816, "mean_absolute_difference_as_percent_of_the_mean_size": 17.1, "mean_absolute_difference_in_changes_between_members_as_percent_of_their_mean_size": 11.4}}}]}